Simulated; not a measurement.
{"fragment": "Ir(C2H4)F5", "formula": "IrC2H4F5", "face": "Ir(111)", "about": "Part of a network of reactions for the thermal atomic layer deposition of Ir on itself. The slab was cut from the crystal at rev-vdW-DF2's lattice (a = 3.859 Å), and is 11.1 Å thick, with its lowest 67% of atoms held. In rev-vdW-DF2's tests of this slab with Cl, CO and an adatom, a finer k-mesh than the energies' moved an energy of adsorption by up to 0.02 eV (1.0%), a wider cell (where the site was the same) by 0.05 eV (2.3%), and more held layers by 0.06 eV (2.9%), where the percentages are of those energies' mean size.", "method": "Plane-wave PAW DFT. rev-vdW-DF2 made the structures and vibrations, from starts that learned potentials proposed, and r²SCAN+rVV10, optB88-vdW and RPBE are single points on those structures. optB88-vdW is close kin to rev-vdW-DF2, so their agreement shows little, and RPBE has no dispersion, so it binds large fragments too weakly. A star marks what is adsorbed. Each fragment is alone in its cell on a clean face, where a film that grows is crowded and rough. Energies are electronic, with no zero-point energy unless they say so. The slab is Ir96, with its lowest 64 atoms held, in a cell of 1.03 nm² by 30 Å, with a dipole correction. Its k-mesh is 2×2 shifted for structures and 3×3 shifted for energies, which are extrapolated from a Gaussian smearing of 0.2 eV. Each energy had a search for lower electronic states. rev-vdW-DF2's also tested for a magnet, and the other methods have spin only where it found one. Free molecules and solids were relaxed in rev-vdW-DF2 too, in cells and meshes of their own, and each method has one cutoff for them and the slab. Atoms count as bonded within 1.22 times the sum of their covalent radii plus 0.1 Å, and hollows of different stacking aren't told apart. Wavenumbers are with the slab held still, so by the reduced mass the stretch of a bond to one of its atoms is too low, by up to about half where that atom is much the lighter.", "search": "The learned potential PET-MAD relaxed 112 starts, which were made by docking it at random sites. It then tried 96 changes to the lowest. Another learned potential relaxed 144 more starts. DFT relaxed 2 of the proposed structures.", "known_errors": ["Against 9 binding energies of H, O and small molecules on Ru, Rh and Ir, derived from measurements, the mean absolute error was 0.33 eV (29% of the mean size) in rev-vdW-DF2, 0.49 (43%) in r²SCAN+rVV10, 0.33 (29%) in optB88-vdW and 0.29 (25%) in RPBE. In rev-vdW-DF2, all of them were too strong. RPBE's error is mostly that of NH₃ and two alkanes, which it binds too weakly or not at all. In rev-vdW-DF2, 7 differences between them of over 0.2 eV (0.61 on average) were 25% off, and 100% had the right sign. So rev-vdW-DF2 missed our pass mark (0.2 eV and 25%, with differences under 50% off and 85% right in sign). Trends between faces are barely tested. No measured case had a halogen, a precursor or a large ligand, or was on Mo or a compound.", "In all 26 whole reactions that were checked against tabulated enthalpies (of metal halides, carbonyls and RuO₄), all four methods put the way from the gaseous precursor to the film too far uphill, by a mean 1.6 to 1.9 eV a molecule (47% to 57% of the mean size). Their spread doesn't show this error, and how it's shared among the steps is unknown.", "A random 75 early fragments were searched again, about three times as hard and from another seed. In rev-vdW-DF2 that found a state over 0.1 eV lower (3% of a mean formation energy) in 6 of them, by at most 0.8 eV. The larger ones among them had had about 50 to 65 starts on PET-MAD, where later ones have 112."], "first_starts_that_became_something_else_on_PET-MAD": {"Ir(C2H4)F4* + F*": 20, "Ir(C2H4)F3* + 2 F*": 3}, "formation_energy_eV": {"reaction": "Ir(solid) + 2 CH4(g) + 5 HF(g) → Ir(C2H4)F5* + 4.5 H2(g)", "rev-vdW-DF2": 3.91, "r²SCAN+rVV10": 3.38, "optB88-vdW": 3.34, "RPBE": 5.47, "range": "2.13 eV, 53% of their mean size (0.57 eV without RPBE)", "signs": "agree"}, "in_rev-vdW-DF2": {"bonded": "F to 1 Ir (×3)", "bonds_to_the_slab_Å": {"F8–Ir(s)": [2.15], "F11–Ir(s)": [2.13], "F12–Ir(s)": [2.09]}, "own_bonds_Å": {"Ir1–C2": 2.12, "Ir1–C5": 2.12, "C2–C5": 1.41, "Ir1–F8": 2.04, "Ir1–F9": 1.92, "Ir1–F10": 1.92, "Ir1–F11": 2.02, "Ir1–F12": 2.08}, "bader_charge_e": -0.97, "bader_charges_e": {"Ir1": 1.72, "C2": -0.04, "C5": -0.06, "F8": -0.6, "F9": -0.54, "F10": -0.55, "F11": -0.6, "F12": -0.6}, "work_function_eV": {"clean": 5.75, "with_it": 6.09}, "d_band_centre_of_the_bonded_atoms_when_clean_eV": -2.13, "moment_of_the_cell_μB": 0.34, "largest_move_of_a_slab_atom_Å": 0.05, "wavenumbers_cm-1": "39 41 60 79 85 99 115 171 186 197 214 220 252 306 315 328 397 425 455 458 523 588 601 758 821 939 1017 1024 1183 1240 1418 1490 3018 3044 3109 3139", "structure_Å": "Ir1 0.00 0.00 3.38; C2 1.40 -0.11 4.96; H3 2.16 0.66 4.80; H4 0.83 -0.05 5.89; C5 1.43 -1.31 4.23; H6 0.90 -2.19 4.59; H7 2.22 -1.49 3.49; F8 -0.12 -1.65 2.18; F9 -0.21 1.72 4.19; F10 -1.34 -0.76 4.51; F11 1.42 0.78 2.16; F12 -1.50 0.72 2.13; Ir(s) -0.06 -1.62 0.03; Ir(s) 1.33 0.78 0.03; Ir(s) -1.45 0.78 0.04"}, "run_times": ["a search for a fragment's poses with the learned potential PET-MAD (108 atoms): 685 s on 16 vCPUs (AMD EPYC).", "relaxations with a learned potential, and not DFT (108 atoms): 29 s on one shared H100.", "rev-vdW-DF2 relaxation of a slab, 3 runs (96 to 108 atoms): 58 to 944 s each on 16 vCPUs (AMD EPYC, Intel Xeon).", "rev-vdW-DF2 single point on a slab, with a search for lower electronic states, 2 runs (96 atoms): 37 to 456 s each on 16 vCPUs (AMD EPYC).", "r²SCAN+rVV10 single point on a slab, with a search for lower electronic states (96 atoms): 276 s on 16 vCPUs (AMD EPYC).", "optB88-vdW single point on a slab, with a search for lower electronic states (96 atoms): 70 s on 16 vCPUs (AMD EPYC).", "RPBE single point on a slab, with a search for lower electronic states (96 atoms): 52 s on 16 vCPUs (AMD EPYC).", "rev-vdW-DF2 single point on a slab, with a search for lower electronic states (108 atoms): 493 s on 32 vCPUs (Intel Xeon).", "rev-vdW-DF2 force constants of an adsorbate by finite differences in the DFT code, 2 runs (108 atoms): 1,739 to 2,493 s each on 16 vCPUs (AMD EPYC).", "r²SCAN+rVV10 single point on a slab, with a search for lower electronic states (108 atoms): 4,000 s on 32 vCPUs (Intel Xeon).", "optB88-vdW single point on a slab, with a search for lower electronic states (108 atoms): 598 s on 32 vCPUs (Intel Xeon).", "RPBE single point on a slab, with a search for lower electronic states (108 atoms): 504 s on 32 vCPUs (Intel Xeon)."]}